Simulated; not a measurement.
{"formula": "Fe2NiAuN", "space_group": "P4/mmm", "property": "relaxed structure and formation energy", "method": {"name": "r²SCAN", "program": "dft", "known_error": "On magnetic metals in our tests, it missed measured formation enthalpies by 0.08 eV per atom and volumes by 2% on average. Its competing phases and elements may have used any of our builds. Put on one zero, their energies agreed within 0.13 meV per atom in nine of ten, but about one magnetic run in fifty ended in another state."}, "notes": ["A learned potential took the relaxation's first steps, and DFT finished it. No distortion of lower symmetry was looked for, except any that an order of spins or orbitals brings, so the crystal may be unstable against one.", "The values with spin–orbit coupling rest on a further run, with no atom moved and the spins started along c. All the others leave it out.", "The hull is built from a list of measured and predicted phases of these elements, in the same method. Most of those were relaxed by a learned potential and then loosely by DFT, which in a few left the potential's cell as it was.", "In our tests the cohesive energies of 22 transition metals missed by 0.4 eV per atom on average, and a compound carries its elements' errors in proportion.", "The states at the Fermi level are averaged over about 0.1 eV.", "Our list of phases has no other structure of this formula, so none was compared.", "r²SCAN can give a metal moments that are too large, or that the real one lacks, and can choose the wrong order."], "caution": "Some of these results are doubtful; see the notes after them.", "values": {"formation_energy_eV_per_atom": -0.098, "energy_above_hull_meV_per_atom": 5, "cohesive_energy_eV_per_atom": 4.54, "band_gap_eV": 0.0, "states_at_fermi_level_per_eV_per_atom": 0.39, "unenhanced_sommerfeld_coefficient_mJ_per_K2_per_mol_of_atoms": 0.91, "density_g_per_cm3": 10.83, "volume_Å3_per_atom": 11.69, "magnetic_order": "antiferromagnetic", "kind_of_order_is_decided_in_this_method": true, "net_moment_μB_per_formula_unit": 0.0, "formation_energy_with_spin_orbit_eV_per_atom": -0.107, "band_gap_with_spin_orbit_eV": 0.0, "states_at_fermi_level_with_spin_orbit_per_eV_per_atom": 0.4, "dimensions_of_bonding": 3, "is_polar": false, "nearest_neighbours_Å": {"Ni–N": 1.93, "Fe–N": 1.95, "Fe–Au": 2.74}, "neighbours": {"Fe": "2 N at 1.95 Å (180° apart), 4 Ni at 2.74 Å, 4 Au at 2.74 Å and 4 Fe at 2.75 Å", "Ni": "2 N at 1.93 Å (180° apart), 8 Fe at 2.74 Å and 4 Au at 2.75 Å", "Au": "8 Fe at 2.74 Å and 4 Ni at 2.75 Å [cuboctahedron]", "N": "2 Ni at 1.93 Å and 4 Fe at 1.95 Å [NNi₂Fe₄ octahedron]"}, "shortest_distances_of_other_pairs_Å": {"Ni–Ni": 3.86, "Au–Au": 3.86}, "lowest_mixture_of_other_formulas": [{"formula": "Fe3AuN", "space_group": "Pm-3m", "share_of_atoms": 0.333, "formation_energy_eV_per_atom": -0.084, "structure_is_from": "OQMD"}, {"formula": "FeN", "space_group": "F-43m", "share_of_atoms": 0.267, "formation_energy_eV_per_atom": -0.15, "structure_is_from": "the Materials Project"}, {"formula": "FeNi3", "space_group": "Pm-3m", "share_of_atoms": 0.267, "formation_energy_eV_per_atom": -0.13, "structure_is_from": "the Materials Project"}, {"formula": "Au", "share_of_atoms": 0.133}], "energy_above_that_mixture_meV_per_atom": 5}, "structure": {"cell": {"a": 3.892, "c": 3.858}, "sites": [["Fe", "2e", 0, 0.5, 0.5], ["Ni", "1a", 0, 0, 0], ["Au", "1c", 0.5, 0.5, 0], ["N", "1b", 0, 0, 0.5]], "relaxed_in": "r²SCAN", "before_relaxation": {"source": "a calculated one from the Alexandria database", "space_group": "P4/mmm", "cell": {"a": 3.858, "c": 3.915}, "sites": [["Fe", "2e", 0, 0.5, 0.5], ["Ni", "1a", 0, 0, 0], ["Au", "1c", 0.5, 0.5, 0], ["N", "1b", 0, 0, 0.5]]}}, "notes_on_the_results": {"notes": ["The formation energy is relative to ferromagnetic bcc Fe, ferromagnetic fcc Ni, fcc Au and N₂ molecules.", "In its magnetic order, a distortion strains the crystal by up to 2.7%, which is averaged out in the structure that is given."]}, "run_times": {"relaxation_and_ground_state": ["The learned potential PET-OMat, first guess at the structure, which DFT may not use (5 atoms): 12 s on 4 vCPUs (AMD EPYC).", "r²SCAN single point (5 atoms, 150 k-points, spin-polarised): 7 s on 4 vCPUs (AMD EPYC).", "r²SCAN relaxation (5 atoms, 640 k-points, spin-polarised, 7 steps): 23 s on 4 vCPUs (AMD EPYC).", "r²SCAN relaxation, 3 runs (10 atoms, spin-polarised): from 16 s (320 k-points, 6 steps) to 24 s (9×9×9 k-mesh, 4 steps) on 16 vCPUs (AMD EPYC), summing to 58 s.", "r²SCAN single point, 10 runs: from 7 s (5 atoms, 686 k-points, light settings) to 22 s (5 atoms, 1,458 k-points, spin-polarised) on 4 vCPUs (AMD EPYC), summing to 2.4 min.", "r²SCAN single point, 3 runs (spin-polarised): from 13 s (20 atoms, 192 k-points, light settings) to 17 s (20 atoms, 180 k-points, light settings) on 16 vCPUs (AMD EPYC), summing to 43 s.", "r²SCAN single point, 2 runs (10 atoms, spin-polarised, light settings): 19 s (384 k-points) and 32 s (350 k-points) on 4 vCPUs (AMD EPYC).", "r²SCAN single point with band energies (10 atoms, 9×9×9 k-mesh, bands at 280 k-points, spin-polarised): 30 s on 16 vCPUs (AMD EPYC).", "r²SCAN single point with density of states (10 atoms, 180 k-points, 1,440-point k-mesh for the density of states, spin-polarised): 18 s on 16 vCPUs (AMD EPYC).", "r²SCAN+SOC single point with density of states (10 atoms, 180 k-points, 1,440-point k-mesh for the density of states): 41 s on 16 vCPUs (AMD EPYC).", "Together these used 66 vCPU-minutes."]}}